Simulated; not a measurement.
{"formula": "MoBr3", "space_group": "Pmmn", "property": "relaxed structure and ground state", "method": {"name": "r²SCAN+rVV10", "program": "dft", "in_general": "The crystal is relaxed with density functional theory in a plane-wave PAW code, using r²SCAN+rVV10, with spin. That is r²SCAN, a meta-GGA functional, with the nonlocal rVV10 term for dispersion forces. DFT starts from a learned potential's guess (PET-MAD or PET-OMat) where that lies near the starting structure, and from the starting structure too where the guess goes far. A few collinear magnetic orders are tried wherever a moment survives, and the relaxation keeps the starting symmetry unless such an order lowers it. All this is at 0 K, for perfectly ordered crystals, without zero-point energy, spin–orbit coupling or a Hubbard U."}, "structure": {"origin_choice": 2, "cell": {"a": 6.124, "b": 11.392, "c": 6.577}, "sites": [["Mo", "4f", 0.0151, 0.25, 0.2456], ["Br", "2a", 0.25, 0.25, 0.921], ["Br", "2b", 0.25, 0.75, 0.4439], ["Br", "4e", 0.25, 0.0876, 0.4078], ["Br", "4e", 0.25, 0.5948, 0.9096]], "relaxed_in": "r²SCAN+rVV10", "starting_structure": "a measured one from the Crystallography Open Database", "before_relaxation": {"space_group": "Pmmn", "origin_choice": 2, "cell": {"a": 6.077, "b": 11.442, "c": 6.605}, "sites": [["Mo", "4f", 0.0135, 0.25, 0.2461], ["Br", "2a", 0.25, 0.25, 0.9273], ["Br", "2b", 0.25, 0.75, 0.4427], ["Br", "4e", 0.25, 0.0896, 0.4069], ["Br", "4e", 0.25, 0.5955, 0.9082]]}}, "values": {"volume_Å3_per_atom": 28.68, "density_g_per_cm3": 4.86, "formation_energy_eV_per_atom": -0.77, "cohesive_energy_eV_per_atom": 3.38, "band_gap_eV": 1.92, "least_direct_gap_eV": 1.92, "magnetic_order": "antiferromagnetic", "net_spin_moment_μB_per_formula_unit": 0.0, "largest_atomic_spin_moment_μB": 1.87}, "measured": ["Measured at 298 K: a = 6.077 Å, b = 11.442 Å and c = 6.605 Å (Merlino et al., Chemistry of Materials, 2004; COD 4000455). The relaxed volume is 0.1% smaller. In the measured cell, the relaxed fractional coordinates put every atom within 0.05 Å of its measured place."], "notes_on_the_results": {"notes": ["Relaxed MoBr₃: space group Pmmn, 16 atoms in the primitive cell, 28.68 Å³ per atom, 4.86 g/cm³", "Neighbours: Mo has 6 Br (1 at 2.57, 2 at 2.58 and 3 at 2.61 Å) and 2 Mo at 2.88 and 3.25 Å [MoBr₆ octahedron, angles 85 to 92°]. Br1 has 2 Mo at 2.57 Å (68° apart). Br2 has 2 Mo at 2.61 Å (77° apart). Br3 has 2 Mo at 2.58 Å (68° apart). Br4 has 2 Mo at 2.61 Å (77° apart).", "The strongest bonds, judged by their lengths, form chains, and the shortest contact between those is Br–Br at 3.85 Å.", "DFT ends in this structure both from the starting structure and from a learned potential's guess.", "Formation energy: −0.770 eV per atom, from bcc Mo (space group Im-3m) and solid Br₂ (space group Cmce).", "Magnetism: antiferromagnetic, with no net moment. Spins are opposed in all of the Mo–Mo pairs at 2.88 Å and in all at 3.25 Å. The spins form alternating (110) layers, 2.5 to 2.9 Å apart. The moments within atomic spheres, whose radii are about 0.4 of each atom's shortest bond and so grow with it, are Mo ±1.87 μB.", "This is the lowest state found from 18 collinear starts. On the structure relaxed from parallel spins, rougher runs with fewer k-points give the states these energies in meV per Mo, by the share of Mo–Mo pairs that are opposed: all at 2.76 Å, none at 6.55 Å, all at 6.59 Å and all at 6.63 Å, −109; all at 2.76 Å, half at 6.55 Å, all at 6.59 Å and half at 6.63 Å, −108; this order (all at 2.76 Å, all at 6.55 Å, none at 6.59 Å and all at 6.63 Å), −108; all at 2.76 Å, all at 6.55 Å, all at 6.59 Å and none at 6.63 Å, −108; parallel (1.4 μB on Mo), 0. With each relaxed and with the full k-points, this state lies 118 meV per Mo below parallel spins. The list leaves out further states, from −108 up.", "Band gap (r²SCAN+rVV10): 1.92 eV, direct, at the zone-boundary point k = (0.5, 0.5, 0). Here k is in the reciprocal axes of the conventional cell."]}, "run_times": {"this_calculation": ["r²SCAN+rVV10 single point, 15 runs (16 atoms): from 7 s (36 k-points, light settings) to 26 s (24 k-points, spin-polarised) on 4 vCPUs (AMD EPYC), summing to 4.0 min.", "r²SCAN+rVV10 single point, 43 runs: from 5 s (16 atoms, 48 k-points, spin-polarised, light settings) to 26 s (32 atoms, 16 k-points, spin-polarised, light settings) on 16 vCPUs, summing to 8.0 min.", "r²SCAN+rVV10 relaxation, 26 runs: from 9 s (16 atoms, 90 k-points, spin-polarised, 2 steps) to 71 s (32 atoms, 12 k-points, spin-polarised, 12 steps) on 16 vCPUs, summing to 11 min.", "r²SCAN+rVV10 single point (16 atoms, 36 k-points, spin-polarised, light settings): 30 s on 16 vCPUs (Intel Xeon).", "r²SCAN+rVV10 single point with band energies, 3 runs (16 atoms, 96 k-points, spin-polarised): from 19 s (bands at 10 k-points) to 37 s (bands at 30 k-points) on 16 vCPUs, summing to 90 s.", "Together these used 5.8 vCPU-hours."]}}